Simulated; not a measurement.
{"formula": "CrTi2O5", "space_group": "P-1", "property": "surface energy and band edges", "of": {"face": "(0 1 0)", "terminations": ["Cr2O2, with O at 0.70 Å beneath it as cut", "O, with O at 0.10 Å and 2 Ti at 0.58 Å beneath it as cut"]}, "method": {"name": "r²SCAN+U (U = 1 eV on Cr and 1.4 eV on Ti) on a slab, with HSE06 for the band edges that are marked so", "program": "dft", "known_error": "Magnets with a gap are untested, and on ten faces of other crystals ionisation energies were on average 0.8 eV too low in r²SCAN and 0.4 eV off in HSE06, and up to 1.7 and 1.1 too low. No slab in those tests had a U."}, "notes": ["The slab was started in the crystal's magnetic order, and no other was tried at the face.", "The moments are sizes, for each element's outermost atoms, however deep those lie. Each is within a sphere whose radius is about 0.4 of its atom's shortest bond, so a change in that bond at the face changes the value by that alone.", "The cut breaks 16.9 Ti–O (2.07 to 2.31 Å) and 11.3 Cr–O (1.98 to 1.99 Å) bonds per nm², for the two new faces together.", "The slab's two sides differ, so its energy and stress are their means, and any pair of numbers is in the order of the terminations.", "The slab is bare and stoichiometric. A learned potential (PET-OMat) chose its cut and starting positions, from which r²SCAN+U relaxed it, with its middle held. A reconstruction may have been missed.", "The remaining notes are on the crystal's structure and ground state.", "In our tests on oxides, the gap in r²SCAN with a U missed measured ones by 0.5 eV on average, and was about as often too wide as too narrow.", "r²SCAN+U can choose the wrong magnetic order, or give one to a crystal that really has none.", "With a U, an order of the d orbitals can distort a crystal far more than it really does."], "caution": "Some of these results are doubtful; see the notes after them.", "structure": {"cell": {"a": 5.026, "b": 5.705, "c": 7.045, "alpha": 70.32, "beta": 89.63, "gamma": 64.13}, "sites": [["Cr", "1a", 0, 0, 0], ["Cr", "1b", 0, 0, 0.5], ["Ti", "2i", 0.3601, 0.2705, 0.2731], ["Ti", "2i", 0.3756, 0.2655, 0.7733], ["O", "2i", 0.0485, 0.6177, 0.1535], ["O", "2i", 0.1922, 0.0079, 0.2482], ["O", "2i", 0.2549, 0.1689, 0.5428], ["O", "2i", 0.3468, 0.6325, 0.656], ["O", "2i", 0.4128, 0.8531, 0.9346]], "relaxed_in": "r²SCAN+U (U = 1 eV on Cr and 1.4 eV on Ti)", "starting_structure": "a calculated one from the Materials Project", "slab": {"atoms": 160, "thickness_A": 23.8, "surface_cell": {"a": 8.63, "b": 8.68, "gamma": 71.0}}}, "values": {"mean_surface_energy_J_per_m2": 1.25, "ionisation_energy_eV": [3.97, 4.74], "electron_affinity_eV": [3.12, 3.89], "ionisation_energy_hse06_eV": [4.43, 5.21], "electron_affinity_hse06_eV": [2.78, 3.57], "mean_tensile_surface_stress_averaged_over_directions_N_per_m": 0.4, "outer_atoms_move_out_from_slab_middle_A": [{"O": {"least": -0.2, "greatest": -0.07}, "Cr": -0.31}, {"O": 0.04}], "moment_within_spheres_of_topmost_atoms_μB": [{"Cr": 2.9, "Ti": 0.02}, {"Cr": 2.41, "Ti": 0.02}], "their_moment_within_spheres_in_the_crystal_μB": [{"Cr": 2.42, "Ti": {"least": 0.04, "greatest": 0.62}}, {"Cr": 2.42, "Ti": {"least": 0.04, "greatest": 0.63}}]}, "ground_state": {"method": "r²SCAN+U", "program": "dft", "energy_above_hull_meV_per_atom": 0, "magnetic_order": "antiferromagnetic", "kind_of_order_is_decided_in_this_method": false}, "notes_on_the_results": {"notes": ["In HSE06 the crystal and the slab may have their open shells in different states, so its band edges are less sure.", "In the slab's middle, the orbitals that have a U started from the crystal's own filling. Near its faces they went on from a thinner slab's, which had started from that too. The free atoms were slightly shaken. Some or all of the outer Cr and Ti ions ended in another filling than the crystal's. The outer ions' other fillings weren't searched, and one may lie lower.", "The remaining notes are on the crystal's structure and ground state.", "The crystal's relaxation began in space group C2/c with 16 atoms in the primitive cell, and didn't keep that symmetry.", "Against the structure on which the magnetic orders were first compared, the lowest one's relaxation strains the crystal by up to 1.0% and shifts atoms by up to 0.09 Å."]}, "run_times": {"this_property": ["The learned potential PET-OMat, first guess at the structure, which DFT may not use (32 atoms): 18 s on 4 vCPUs (AMD EPYC).", "The learned potential PET-OMat, screening and relaxations of candidate slabs, 4 runs: from 2.0 min (at most 96 atoms, 1 face) to 8.3 min (at most 200 atoms, 8 faces) on 16 vCPUs, summing to 18 min.", "r²SCAN+U single point, 11 runs (spin-polarised): from 48 s (96 atoms, 4 k-points, cell with vacuum) to 48 min (160 atoms, 16 k-points, cell with vacuum) on 16 vCPUs (AMD EPYC), summing to 2.3 h.", "r²SCAN+U single point, 3 runs (32 atoms, spin-polarised): from 39 s (120 k-points) to 59 s (128 k-points) on 16 vCPUs (AMD EPYC), summing to 2.5 min.", "r²SCAN+U relaxation in a fixed cell, 9 runs (spin-polarised): from 3.5 min (32 atoms, 128 k-points, 8 steps) to 42 min (96 atoms, 28 k-points, cell with vacuum, 17 steps) on 16 vCPUs (AMD EPYC), summing to 2.0 h.", "r²SCAN+U single point with band energies (160 atoms, 16 k-points, bands at 20 k-points, spin-polarised, cell with vacuum): 16 min on 16 vCPUs (AMD EPYC).", "HSE06 single point with band energies (32 atoms, 24 k-points, bands at 5 k-points, spin-polarised): 2.8 min on 16 vCPUs (AMD EPYC).", "r²SCAN+U single point with band energies, 2 runs (32 atoms, bands at 1 k-point, spin-polarised): 16 s (24 k-points) and 20 s (60 k-points) on 16 vCPUs (AMD EPYC).", "HSE06 single point (96 atoms, 4 k-points, spin-polarised, cell with vacuum): 2.1 h on 32 vCPUs (AMD EPYC).", "HSE06 single point, unfinished (64 atoms, 12 k-points, spin-polarised, cell with vacuum): 20 h on 16 vCPUs (AMD EPYC).", "r²SCAN+U relaxation in a fixed cell (32 atoms, 120 k-points, spin-polarised, 7 steps): 3.2 min on 16 vCPUs (AMD EPYC).", "Together these used 467 vCPU-hours.", "These runs were for 3 cuts of its faces together."]}}